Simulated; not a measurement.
{"formula": "Ba4TeSe3", "space_group": "I4/mmm", "property": "band gap under pressure", "method": {"name": "r²SCAN+rVV10, from cells of slightly less and more volume with the shape and atoms relaxed, at 0 K", "program": "dft", "known_error": "In our tests of r²SCAN on nine mostly stiff crystals without moments, the gap's dE/d ln V was on average 1.0 eV from the measured one and its dE/dP 7 meV per GPa, though a soft crystal's error per GPa can be many times that."}, "notes": ["The slopes leave out spin–orbit coupling, which can change them.", "The remaining notes are on the crystal's structure and ground state.", "The gap in r²SCAN+rVV10 is typically 20 to 30% too narrow, by our tests.", "With spin–orbit coupling a gap in r²SCAN+rVV10 is usually too narrow, so it needn't be nearer the real one than the gap without."], "values": {"gap_slope_with_pressure_meV_per_GPa": -48.9, "gap_slope_with_log_volume_eV": 1.86, "least_direct_gap_slope_with_log_volume_eV": 1.86, "hydrostatic_bulk_modulus_GPa": 38.0}, "structure": {"cell": {"a": 6.726, "c": 13.414}, "sites": [["Ba", "4c", 0, 0.5, 0], ["Ba", "4e", 0, 0, 0.2583], ["Te", "2a", 0, 0, 0], ["Se", "2b", 0, 0, 0.5], ["Se", "4d", 0, 0.5, 0.25]], "relaxed_in": "r²SCAN+rVV10", "starting_structure": "a calculated one from the Alexandria database"}, "ground_state": {"method": "r²SCAN+rVV10", "program": "dft", "energy_above_hull_meV_per_atom": 23, "band_gap_eV": 2.15, "band_gap_with_spin_orbit_eV": 1.96, "magnetic_order": "none"}, "notes_on_the_results": {"notes": ["With 2% less and more volume (steps of 0.02 in ln V), and the shape and atoms relaxed, the pressure changes by +0.79 and −0.73 GPa, which is a bulk modulus of 38.0 GPa. Each 1% of volume changes a by 0.34% and c by 0.33%.", "The r²SCAN+rVV10 gap changes by −39 meV when squeezed and by +36 meV when stretched, so dE/d ln V is 1.86 eV and dE/dP is −48.9 meV per GPa.", "The gap stays direct, so the least direct gap has nearly the same slope."]}, "run_times": {"this_property": ["r²SCAN+rVV10 relaxation in a fixed cell, 5 runs (8 atoms, 147 k-points): from 5 s (1 step) to 14 s (2 steps) on 16 vCPUs (Intel Xeon), summing to 45 s.", "r²SCAN+rVV10 single point with band energies, 3 runs (8 atoms, 32 k-points, bands at 31 k-points): 15 s each on 4 vCPUs (Intel Xeon), summing to 45 s.", "Together these used 15 vCPU-minutes."]}}